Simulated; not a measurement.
{"formula": "Ti12Zn3Ga", "space_group": "P4/mmm", "property": "orbital make-up of the electronic states", "method": {"name": "r²SCAN, with Löwdin's projections of the states", "program": "our DFT code", "known_error": "In our tests on 61 crystals, our DFT code and VASP agreed within 0.05 eV on a centre and 1 point on a share nine times in ten, but another choice of orbitals often changes a share by 10 to 60% of itself, and typically moves a centre by 0.1 eV, or by 0.3 for an early metal's d and 0.7 for a metal's p."}, "notes": ["Our DFT code projects the states on free atoms' orbitals, made orthogonal by Löwdin's method, and our own script averages over energy, so counts and shares are approximate.", "A shell's centre is the mean energy of the middle 80% of its filled states, over all its element's atoms, and its marks are the means around their 10% and 90% points. Its count includes its share of the bonds, so a formally empty shell has one too.", "In our tests against measurement (in arXiv:1505.05245 and arXiv:2007.11150), r²SCAN put the d states of Zn and Cd 1.6 to 3.2 eV too high.", "Energies are from the Fermi level, and states are counted down to −17 eV. A shell may have gaps between its marks, so its centre is a mean and needn't be a level. Weight in a distant band can pull a mark far out, and the centre too.", "Densities of states are of both spins, and are converged to about 5%, except beside narrow peaks and in dips. Those at the Fermi level are averaged over about 0.1 eV, so beside a steep edge they take in its tail.", "The rest of the states lies in shells that aren't named, such as most elements' outer s, or in no orbital, as between the atoms. Most metals' empty p shells aren't projected on, so their neighbours' counts and shares take in part of that weight.", "The remaining notes are on the crystal's structure and ground state.", "r²SCAN can give a metal moments that are too large, or that the real one lacks, and can choose the wrong order."], "values": {"filled_shells": {"Ti 3d": {"electrons_per_atom": 3.0, "centre_eV": -1.18, "lower_mark_eV": -3.1, "upper_mark_eV": -0.3}, "Zn 3d": {"electrons_per_atom": 9.9, "centre_eV": -6.98, "lower_mark_eV": -7.1, "upper_mark_eV": -6.9}, "Ga 4s": {"electrons_per_atom": 1.2, "centre_eV": -7.0, "lower_mark_eV": -8.1, "upper_mark_eV": -4.3}, "Ga 4p": {"electrons_per_atom": 2.8, "centre_eV": -2.57, "lower_mark_eV": -4.4, "upper_mark_eV": -1.1}}, "states_at_the_fermi_level_per_eV_per_atom": 0.87, "mean_states_per_eV_per_atom_in_ranges_from_the_fermi_level": {"−1.5 to 0 eV": 1.23, "−0.3 to 0 eV": 1.04, "0 to 0.3 eV": 0.82, "0 to 1.5 eV": 0.99}, "shares_at_the_fermi_level_percent": {"Ti 3d": 87, "Ga 4p": 1, "the rest": 12}, "states_at_the_fermi_level_per_eV_per_atom_of_its_element": {"Ti 3d": 1.0, "Zn 3d": 0.02, "Ga 4s": 0.006, "Ga 4p": 0.084}}, "structure": {"cell": {"a": 4.022, "c": 15.971}, "sites": [["Ti", "1a", 0, 0, 0], ["Ti", "1b", 0, 0, 0.5], ["Ti", "2g", 0, 0, 0.2497], ["Ti", "4i", 0, 0.5, 0.1251], ["Ti", "4i", 0, 0.5, 0.3754], ["Zn", "1c", 0.5, 0.5, 0], ["Zn", "2h", 0.5, 0.5, 0.2495], ["Ga", "1d", 0.5, 0.5, 0.5]], "relaxed_in": "r²SCAN", "starting_structure": "a calculated one from the Alexandria database"}, "ground_state": {"method": "r²SCAN", "program": "our DFT code", "energy_above_hull_meV_per_atom": 16, "magnetic_order": "antiferromagnetic"}, "notes_on_the_results": {"notes": ["Within 1.5 eV of the Fermi level the density of states, per eV and atom and averaged over about 0.1 eV, is highest (1.57) at +0.85 eV. It stays above half of that from +0.38 to +1.23 eV. Within 1.5 eV of the Fermi level it is lowest (0.35) at the upper end of that range."]}, "run_times": {"this_property": ["Our DFT code, r²SCAN single point with density of states (16 atoms, 243 k-points, 1,280-point k-mesh for the density of states, spin-polarised): 1.8 min on 16 vCPUs (AMD EPYC)."]}}